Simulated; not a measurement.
{"formula": "TiNbGe", "space_group": "P4/nmm", "property": "altermagnetism and spin splitting", "method": {"name": "r²SCAN", "program": "dft", "known_error": "Its classing of a given order agreed with a second analysis for all 137 antiferromagnets in our tests, so it is as sure as the calculated order and structure."}, "notes": ["In the calculated order, spins are opposed in half of the Ti–Ti pairs at 2.59 Å and in half at 3.66 Å. The real crystal's pattern can be another."], "caution": "The crystal's structure or ground state is in some doubt; see the notes after the results.", "structure": {"origin_choice": 2, "cell": {"a": 3.657, "c": 7.353}, "sites": [["Ti", "2a", 0.75, 0.25, 0], ["Nb", "2c", 0.25, 0.25, 0.3684], ["Ge", "2c", 0.25, 0.25, 0.7354]], "relaxed_in": "r²SCAN", "starting_structure": "a calculated one from the Alexandria database"}, "values": {"is_altermagnet": false, "largest_spin_moment_within_a_sphere_μB": 0.43}, "ground_state": {"method": "r²SCAN", "program": "dft", "energy_above_hull_meV_per_atom": 65, "magnetic_order": "antiferromagnetic"}, "notes_on_the_results": {"notes": ["It isn't an altermagnet, since a translation takes one spin's atoms to the other's, which makes the two spins' bands the same at every k-point. None of the orders that were searched is one.", "The remaining notes are on the crystal's structure and ground state.", "The crystal lies 65 meV per atom above another structure of this formula, one from OQMD in space group P-62m.", "DFT often gives a metal weak moments that the real one lacks, so this one's may not be real.", "In its magnetic order, a distortion shifts atoms by up to 0.01 Å, which is averaged out in the structure that is given."]}}